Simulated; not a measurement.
{"formula": "Li3NiCoMnO6", "space_group": "C2", "property": "cell", "units": {"volume": "Å³ per atom", "a": "Å", "b": "Å", "c": "Å", "β": "degrees"}, "notes": ["A calculated cell leaves out zero-point and thermal expansion, unless its method names them.", "The starting structure is a calculated one from the Materials Project, with 12 atoms in the primitive cell.", "The real crystal has Ni, Co and Mn mixed on one site. This is an ordered model of it.", "Each ground state has the lowest of a few collinear magnetic orders, which needn't be the real crystal's.", "A method without structure_from relaxed the crystal itself. Its time sums all of its runs on this crystal, with any search of magnetic orders. A method with structure_from starts from that ground state, whose runs its time leaves out, and so does one with relaxed_again_from, which then relaxes the crystal by its own method. Runs on elements and free atoms, which many crystals share, are mostly left out too. Machines differ, so like runs' times can differ severalfold. K-points are counted before symmetry."], "calculated": {"the local density approximation": [{"method": "LDA", "program": "our DFT code", "values": {"volume": 7.87, "a": 4.853, "b": 8.447, "c": 4.884, "β": 109.43}, "magnetic_order": "antiferromagnetic", "vCPU_hours": 2.1, "longest_run": "Our DFT code, LDA single point with band energies (24 atoms, 256 k-points, bands at 379 k-points, spin-polarised): 61 s on 16 vCPUs (AMD EPYC)"}], "GGAs": [{"method": "AM05", "program": "VASP 6.6.1", "values": {"volume": 8.27, "a": 4.921, "b": 8.557, "c": 4.991, "β": 109.3}, "magnetic_order": "antiferromagnetic, undecided"}, {"method": "BLYP", "program": "our DFT code", "values": {"volume": 8.85, "a": 5.056, "b": 8.755, "c": 5.09, "β": 109.44}, "magnetic_order": "antiferromagnetic, undecided", "vCPU_hours": 1.6, "longest_run": "Our DFT code, BLYP single point (12 atoms, 180 k-points, spin-polarised, light settings): 54 s on 4 vCPUs (Intel Xeon)"}, {"method": "PBE", "program": "our DFT code", "values": {"volume": 8.57, "a": 4.986, "b": 8.659, "c": 5.046, "β": 109.33}, "magnetic_order": "antiferromagnetic", "vCPU_hours": 2.4, "longest_run": "Our DFT code, PBE single point with band energies (24 atoms, 256 k-points, bands at 362 k-points, spin-polarised): 96 s on 16 vCPUs (AMD EPYC)"}, {"method": "PBEsol", "program": "our DFT code", "values": {"volume": 8.22, "a": 4.917, "b": 8.546, "c": 4.975, "β": 109.34}, "magnetic_order": "antiferromagnetic", "vCPU_hours": 2.0, "longest_run": "Our DFT code, PBEsol single point with band energies (24 atoms, 256 k-points, bands at 324 k-points, spin-polarised): 65 s on 16 vCPUs (AMD EPYC)"}, {"method": "revPBE", "program": "our DFT code", "values": {"volume": 8.81, "a": 5.047, "b": 8.695, "c": 5.109, "β": 109.36}, "magnetic_order": "antiferromagnetic", "vCPU_hours": 1.6, "longest_run": "Our DFT code, revPBE single point (24 atoms, 75 k-points, spin-polarised, light settings): 62 s on 4 vCPUs (Intel Xeon)"}, {"method": "RPBE", "program": "our DFT code", "values": {"volume": 8.88, "a": 5.059, "b": 8.718, "c": 5.123, "β": 109.36}, "magnetic_order": "antiferromagnetic", "vCPU_hours": 1.6, "longest_run": "Our DFT code, RPBE single point with band energies (24 atoms, 180 k-points, bands at 200 k-points, spin-polarised): 55 s on 16 vCPUs (AMD EPYC)"}], "GGAs with dispersion forces": [{"method": "BEEF-vdW", "program": "VASP 6.6.1", "values": {"volume": 8.68, "a": 5.034, "b": 8.674, "c": 5.061, "β": 109.52}, "magnetic_order": "antiferromagnetic, undecided"}, {"method": "optB86b-vdW", "program": "VASP 6.6.1", "values": {"volume": 8.36, "a": 4.962, "b": 8.591, "c": 4.991, "β": 109.47}, "magnetic_order": "ferrimagnetic, undecided"}, {"method": "optB88-vdW", "program": "VASP 6.6.1", "values": {"volume": 8.45, "a": 4.983, "b": 8.628, "c": 5.006, "β": 109.49}, "magnetic_order": "ferrimagnetic, undecided"}, {"method": "PBE+D3", "program": "our DFT code", "values": {"volume": 8.29, "a": 4.943, "b": 8.585, "c": 4.974, "β": 109.47}, "magnetic_order": "antiferromagnetic", "vCPU_hours": 1.9, "longest_run": "Our DFT code, PBE+D3 single point with band energies (24 atoms, 256 k-points, bands at 324 k-points, spin-polarised): 70 s on 16 vCPUs (AMD EPYC)"}, {"method": "rev-vdW-DF2", "program": "VASP 6.6.1", "values": {"volume": 8.39, "a": 4.968, "b": 8.601, "c": 4.997, "β": 109.47}, "magnetic_order": "ferrimagnetic, undecided"}, {"method": "revPBE+D3", "program": "our DFT code", "values": {"volume": 8.25, "a": 4.939, "b": 8.577, "c": 4.962, "β": 109.51}, "magnetic_order": "antiferromagnetic", "vCPU_hours": 2.1, "longest_run": "Our DFT code, revPBE+D3 single point with band energies (24 atoms, 256 k-points, bands at 324 k-points, spin-polarised): 85 s on 16 vCPUs (AMD EPYC)"}, {"method": "rVV10", "program": "VASP 6.6.1", "values": {"volume": 8.63, "a": 5.024, "b": 8.698, "c": 5.032, "β": 109.57}, "magnetic_order": "ferrimagnetic, undecided"}, {"method": "vdW-DF-cx", "program": "VASP 6.6.1", "values": {"volume": 8.32, "a": 4.949, "b": 8.569, "c": 4.992, "β": 109.4}, "magnetic_order": "ferrimagnetic, undecided"}, {"method": "vdW-DF2", "program": "VASP 6.6.1", "values": {"volume": 9.02, "a": 5.099, "b": 8.829, "c": 5.105, "β": 109.56}, "magnetic_order": "ferrimagnetic, undecided"}, {"method": "vdW-DF3-opt2", "program": "VASP 6.6.1", "values": {"volume": 8.33, "a": 4.958, "b": 8.585, "c": 4.983, "β": 109.48}, "magnetic_order": "ferrimagnetic, undecided"}], "meta-GGAs": [{"method": "LAK", "program": "VASP 6.6.1", "values": {"volume": 8.6, "a": 5.006, "b": 8.672, "c": 5.043, "β": 109.39}, "magnetic_order": "ferrimagnetic, undecided"}, {"method": "MS2", "program": "VASP 6.6.1", "values": {"volume": 8.28, "a": 4.937, "b": 8.549, "c": 4.991, "β": 109.39}, "magnetic_order": "ferrimagnetic, undecided"}, {"method": "r²SCAN", "program": "our DFT code", "values": {"volume": 8.32, "a": 4.952, "b": 8.545, "c": 5.001, "β": 109.38}, "magnetic_order": "antiferromagnetic", "vCPU_hours": 3.3, "longest_run": "Our DFT code, r²SCAN relaxation (12 atoms, 192 k-points, spin-polarised, 9 steps): 43 s on 16 vCPUs (Intel Xeon)"}, {"method": "r²SCAN+D3", "program": "our DFT code", "values": {"volume": 8.2, "a": 4.933, "b": 8.512, "c": 4.968, "β": 109.44}, "magnetic_order": "antiferromagnetic", "vCPU_hours": 3.5, "longest_run": "Our DFT code, r²SCAN+D3 single point (24 atoms, 72 k-points, spin-polarised, light settings): 48 s on 16 vCPUs (Intel Xeon)"}, {"method": "r²SCAN+D4", "program": "our DFT code", "values": {"volume": 8.24, "a": 4.94, "b": 8.525, "c": 4.98, "β": 109.42}, "magnetic_order": "antiferromagnetic", "vCPU_hours": 3.5, "longest_run": "Our DFT code, r²SCAN+D4 single point with band energies (24 atoms, 224 k-points, bands at 10 k-points, spin-polarised): 72 s on 16 vCPUs (Intel Xeon)"}, {"method": "r²SCAN+rVV10", "program": "our DFT code", "values": {"volume": 8.23, "a": 4.938, "b": 8.521, "c": 4.977, "β": 109.42}, "magnetic_order": "antiferromagnetic", "vCPU_hours": 3.8, "longest_run": "Our DFT code, r²SCAN+rVV10 single point (24 atoms, 245 k-points, spin-polarised): 55 s on 16 vCPUs (Intel Xeon)"}], "functionals with a Hubbard U": [{"method": "PBE+U", "program": "our DFT code", "values": {"volume": 8.72, "a": 5.024, "b": 8.702, "c": 5.075, "β": 109.35}, "magnetic_order": "antiferromagnetic", "vCPU_hours": 2.0, "longest_run": "Our DFT code, PBE+U search for the lowest filling of the orbitals (12 atoms, 3×3×3 k-mesh, spin-polarised, light settings): 2.9 min on 4 vCPUs (AMD EPYC)"}, {"method": "r²SCAN+U", "program": "our DFT code", "values": {"volume": 8.38, "a": 4.962, "b": 8.574, "c": 5.014, "β": 109.4}, "magnetic_order": "antiferromagnetic", "vCPU_hours": 2.9, "longest_run": "Our DFT code, r²SCAN+U search for the lowest filling of the orbitals (12 atoms, 3×3×3 k-mesh, spin-polarised, light settings): 3.6 min on 4 vCPUs (AMD EPYC)"}], "hybrid functionals": [{"method": "B3LYP", "program": "our DFT code", "values": {"volume": 8.56, "a": 4.996, "b": 8.632, "c": 5.05, "β": 109.41}, "magnetic_order": "antiferromagnetic", "vCPU_hours": 6.5, "longest_run": "Our DFT code, B3LYP single point (24 atoms, 32 k-points, spin-polarised): 2.6 min on 16 vCPUs (AMD EPYC)"}, {"method": "HSE06", "program": "our DFT code", "values": {"volume": 8.32, "a": 4.943, "b": 8.543, "c": 5.011, "β": 109.35}, "magnetic_order": "antiferromagnetic", "vCPU_hours": 7.3, "longest_run": "Our DFT code, HSE06 single point (24 atoms, 32 k-points, spin-polarised): 5.2 min on 16 vCPUs (AMD EPYC)"}, {"method": "HSE06+D3", "program": "our DFT code", "values": {"volume": 8.03, "a": 4.901, "b": 8.467, "c": 4.93, "β": 109.49}, "magnetic_order": "antiferromagnetic", "vCPU_hours": 7.3, "longest_run": "Our DFT code, HSE06+D3 single point (24 atoms, 32 k-points, spin-polarised): 3.6 min on 16 vCPUs (AMD EPYC)"}, {"method": "HSEsol", "program": "our DFT code", "values": {"volume": 8.09, "a": 4.901, "b": 8.465, "c": 4.961, "β": 109.36}, "magnetic_order": "antiferromagnetic", "vCPU_hours": 14, "longest_run": "Our DFT code, HSEsol relaxation (24 atoms, 32 k-points, spin-polarised, 5 steps): 12 min on 16 vCPUs (AMD EPYC)"}, {"method": "PBE0", "program": "our DFT code", "values": {"volume": 8.32, "a": 4.943, "b": 8.542, "c": 5.01, "β": 109.35}, "magnetic_order": "antiferromagnetic", "vCPU_hours": 7.8, "longest_run": "Our DFT code, PBE0 single point (24 atoms, 32 k-points, spin-polarised): 4.0 min on 16 vCPUs (AMD EPYC)"}, {"method": "r²SCAN0", "program": "our DFT code", "values": {"volume": 8.21, "a": 4.926, "b": 8.509, "c": 4.983, "β": 109.44}, "magnetic_order": "antiferromagnetic", "vCPU_hours": 10, "longest_run": "Our DFT code, r²SCAN0 single point (24 atoms, 32 k-points, spin-polarised): 6.7 min on 16 vCPUs (AMD EPYC)"}, {"method": "r²SCANh", "program": "our DFT code", "values": {"volume": 8.27, "a": 4.939, "b": 8.529, "c": 4.995, "β": 109.4}, "magnetic_order": "antiferromagnetic", "vCPU_hours": 9.1, "longest_run": "Our DFT code, r²SCANh single point (24 atoms, 32 k-points, spin-polarised): 7.4 min on 16 vCPUs (AMD EPYC)"}]}, "without_a_value": [{"methods": ["SCAN in VASP"], "why": "Our set-up doesn't run it."}, {"methods": ["revTPSS in VASP"], "why": "Our set-up doesn't run it."}, {"methods": ["r²SCAN-L in VASP"], "why": "Our set-up doesn't run it."}, {"methods": ["OFR2 in VASP"], "why": "Our set-up doesn't run it."}], "notes_on_the_results": {"notes": ["The ground states with a U are in r²SCAN+U (U = 2.4 eV on Ni, 2.3 eV on Co and 1.7 eV on Mn) and PBE+U (U = 6.2 eV on Ni, 3.32 eV on Co and 3.9 eV on Mn)."]}}